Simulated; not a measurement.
{"material": "amorphous Sr₀.₈Ga₀.₂O₁.₁ on 4H-SiC", "family": "amorphous insulators on GaN and silicon carbide", "design": {"channel": "4H-SiC", "host": "Sr", "guest": "Ga", "share": 0.2, "nitrogen": 0}, "what": "one periodic stack of amorphous Sr₀.₈Ga₀.₂O₁.₁ and 4H-SiC(0001), with two interfaces", "formula": "Ga10Sr40C120H24O67Si120", "method": "Quenched from the melt with the learned potential PET-MAD, and partly relaxed in r²SCAN with the channel's inner planes held. The barriers use this stack's line-up, HSE06 edges for the channel, and dielectric-dependent PBE0 edges for the vibrating glass. The channel is two mirrored halves, whose backs are capped with hydrogen and face each other across a gap.", "check_against_measurements": {"summary": "Barriers for holes were compared with 18 photoemission values from three groups, mostly of simple oxides on GaN. A change of insulator within one group's values was 0.63 eV off, against 1.03 eV for predicting no change, but among the metal oxides alone it was hardly better than predicting no change. Barriers for electrons failed the same check (1.6 eV off, no better than no change), and oxynitrides, the interface's own dipole and the other properties are unchecked.", "properties": {"barrier for holes": {"bar": "missed, with an error in a change of 0.63 eV, where 0.5 was allowed and predicting no change gives 1.03", "least_change_taken_as_resolved": "0.65 eV"}}, "failed": {"barrier for electrons": "an error in a change of 1.63 eV, against a bar of 0.50 and 1.60 for predicting no change"}}, "known_limit": "Against 12 measured cases on GaN and SiC, ten of this method's conduction edges were within about 0.8 eV, as often high as low. MgO's was about 3 eV too low, and that of an oxide of Al and Ti 1.5 eV too high. So a change in the barrier for electrons between insulators was no better than predicting none.", "caveats": ["By our own rule, a cell is partly crystallised if its cations' strongest Bragg peak is over half a perfect crystal's. Glassy ones have 0.15 to 0.4 of it, and some lie between.", "The hybrid's gaps of these glasses can miss those of real films by about 2 eV either way. Silica's is 9.9 eV against a measured 8.9 (Afanas'ev and Stesmans, 2000), and MgO's barriers on GaN are 2.3 eV for holes and 0.1 for electrons, against a measured 1.2 and 2.8 (Supardan and colleagues, 2019)."], "quench_ps": 13.8, "partly_crystallised": false, "strongest_bragg_peak_of_the_cations": 0.232, "barriers_ev": {"electrons": 0.133, "holes": 1.528}, "r2scan_gap_at_one_k_point_ev": 1.869, "largest_force_left_ev_angstrom": 0.09, "structure_from_learned_potential": {"lattice_angstrom": [[9.228, 5.328, 0.0], [-9.228, 5.328, 0.0], [0.0, 0.0, 51.449]], "sites_fractional": [["Si", 0.9994, 0.5024, 0.5224], ["Si", 0.1699, 0.8353, 0.5336], ["Si", 0.0043, 0.0034, 0.5348], ["Si", 0.1693, 0.3348, 0.5338], ["Si", 0.3256, 0.6601, 0.5345], ["Si", 0.3371, 0.1672, 0.533], ["Si", 0.5009, 0.5024, 0.5354], ["Si", 0.6717, 0.839, 0.5353], ["Si", 0.4991, 0.9986, 0.525], ["Si", 0.6673, 0.3352, 0.5345], ["Si", 0.8408, 0.6744, 0.5344], ["Si", 0.8342, 0.1688, 0.5344], ["C", 0.1677, 0.6689, 0.5195], ["C", 0.3336, 0.0002, 0.5192], ["C", 0.1696, 0.1687, 0.521], ["C", 0.3347, 0.5009, 0.521], ["C", 0.4981, 0.8295, 0.5217], ["C", 0.5031, 0.3367, 0.5213], ["C", 0.6694, 0.6703, 0.5223], ["C", 0.8358, 0.0038, 0.5215], ["C", 0.6674, 0.168, 0.5209], ["C", 0.8311, 0.5015, 0.5203], ["C", 0.0046, 0.8375, 0.5208], ["C", 0.0001, 0.3339, 0.5202], ["Si", 0.1679, 0.668, 0.4828], ["Si", 0.3323, 0.0004, 0.4828], ["Si", 0.1674, 0.1671, 0.4844], ["Si", 0.3341, 0.4997, 0.4844], ["Si", 0.4999, 0.8313, 0.4837], ["Si", 0.5002, 0.3345, 0.4845], ["Si", 0.6674, 0.6678, 0.485], ["Si", 0.8339, 0.0001, 0.4847], ["Si", 0.6671, 0.1673, 0.4834], ["Si", 0.8313, 0.5007, 0.4831], ["Si", 0.0004, 0.8346, 0.4844], ["Si", 0.0004, 0.3318, 0.483], ["C", 0.1667, 0.5, 0.4716], ["C", 0.3333, 0.8333, 0.4716], ["C", 0.1667, 1.0, 0.4716], ["C", 0.3333, 0.3333, 0.4716], ["C", 0.5, 0.6667, 0.4716], ["C", 0.5, 0.1667, 0.4716], ["C", 0.6667, 0.5, 0.4716], ["C", 0.8333, 0.8333, 0.4716], ["C", 0.6667, 1.0, 0.4716], ["C", 0.8333, 0.3333, 0.4716], ["C", 0.0, 0.6667, 0.4716], ["C", 0.0, 0.1667, 0.4716], ["Si", 0.1667, 0.5, 0.4348], ["Si", 0.3333, 0.8333, 0.4348], ["Si", 0.1667, 1.0, 0.4348], ["Si", 0.3333, 0.3333, 0.4348], ["Si", 0.5, 0.6667, 0.4348], ["Si", 0.5, 0.1667, 0.4348], ["Si", 0.6667, 0.5, 0.4348], ["Si", 0.8333, 0.8333, 0.4348], ["Si", 0.6667, 1.0, 0.4348], ["Si", 0.8333, 0.3333, 0.4348], ["Si", 0.0, 0.6667, 0.4348], ["Si", 0.0, 0.1667, 0.4348], ["C", 0.1667, 0.6667, 0.4225], ["C", 0.3333, 0.0, 0.4225], ["C", 0.1667, 0.1667, 0.4225], ["C", 0.3333, 0.5, 0.4225], ["C", 0.5, 0.8333, 0.4225], ["C", 0.5, 0.3333, 0.4225], ["C", 0.6667, 0.6667, 0.4225], ["C", 0.8333, 0.0, 0.4225], ["C", 0.6667, 0.1667, 0.4225], ["C", 0.8333, 0.5, 0.4225], ["C", 0.0, 0.8333, 0.4225], ["C", 0.0, 0.3333, 0.4225], ["Si", 0.1667, 0.6667, 0.3858], ["Si", 0.3333, 0.0, 0.3858], ["Si", 0.1667, 0.1667, 0.3858], ["Si", 0.3333, 0.5, 0.3858], ["Si", 0.5, 0.8333, 0.3858], ["Si", 0.5, 0.3333, 0.3858], ["Si", 0.6667, 0.6667, 0.3858], ["Si", 0.8333, 0.0, 0.3858], ["Si", 0.6667, 0.1667, 0.3858], ["Si", 0.8333, 0.5, 0.3858], ["Si", 0.0, 0.8333, 0.3858], ["Si", 0.0, 0.3333, 0.3858], ["C", 1.0, 0.5, 0.3737], ["C", 0.1667, 0.8333, 0.3737], ["C", 0.0, 0.0, 0.3737], ["C", 0.1667, 0.3333, 0.3737], ["C", 0.3333, 0.6667, 0.3737], ["C", 0.3333, 0.1667, 0.3737], ["C", 0.5, 0.5, 0.3737], ["C", 0.6667, 0.8333, 0.3737], ["C", 0.5, 1.0, 0.3737], ["C", 0.6667, 0.3333, 0.3737], ["C", 0.8333, 0.6667, 0.3737], ["C", 0.8333, 0.1667, 0.3737], ["Si", 1.0, 0.5, 0.3369], ["Si", 0.1667, 0.8333, 0.3369], ["Si", 0.0, 0.0, 0.3369], ["Si", 0.1667, 0.3333, 0.3369], ["Si", 0.3333, 0.6667, 0.3369], ["Si", 0.3333, 0.1667, 0.3369], ["Si", 0.5, 0.5, 0.3369], ["Si", 0.6667, 0.8333, 0.3369], ["Si", 0.5, 1.0, 0.3369], ["Si", 0.6667, 0.3333, 0.3369], ["Si", 0.8333, 0.6667, 0.3369], ["Si", 0.8333, 0.1667, 0.3369], ["C", 0.1667, 0.6667, 0.3246], ["C", 0.3333, 0.0, 0.3246], ["C", 0.1667, 0.1667, 0.3246], ["C", 0.3333, 0.5, 0.3246], ["C", 0.5, 0.8333, 0.3246], ["C", 0.5, 0.3333, 0.3246], ["C", 0.6667, 0.6667, 0.3246], ["C", 0.8333, 0.0, 0.3246], ["C", 0.6667, 0.1667, 0.3246], ["C", 0.8333, 0.5, 0.3246], ["C", 0.0, 0.8333, 0.3246], ["C", 0.0, 0.3333, 0.3246], ["H", 0.1667, 0.6667, 0.3038], ["H", 0.3333, 0.0, 0.3038], ["H", 0.1667, 0.1667, 0.3038], ["H", 0.3333, 0.5, 0.3038], ["H", 0.5, 0.8333, 0.3038], ["H", 0.5, 0.3333, 0.3038], ["H", 0.6667, 0.6667, 0.3038], ["H", 0.8333, 0.0, 0.3038], ["H", 0.6667, 0.1667, 0.3038], ["H", 0.8333, 0.5, 0.3038], ["H", 0.0, 0.8333, 0.3038], ["H", 0.0, 0.3333, 0.3038], ["Si", 0.0053, 0.5105, 0.0001], ["Si", 0.169, 0.8395, 0.9977], ["Si", 0.9913, 0.9967, 0.9988], ["Si", 0.1662, 0.3342, 0.009], ["Si", 0.3346, 0.6717, 0.9979], ["Si", 0.3327, 0.1715, 0.9969], ["Si", 0.5067, 0.5, 0.9975], ["Si", 0.6671, 0.8376, 0.998], ["Si", 0.5034, 0.0069, 0.9961], ["Si", 0.6731, 0.3396, 0.9997], ["Si", 0.8365, 0.6691, 0.0095], ["Si", 0.8366, 0.1724, 0.9993], ["C", 0.1704, 0.6734, 0.0119], ["C", 0.3351, 0.006, 0.0103], ["C", 0.1633, 0.1643, 0.0117], ["C", 0.3376, 0.502, 0.0111], ["C", 0.5006, 0.8367, 0.0107], ["C", 0.5015, 0.3346, 0.0112], ["C", 0.6673, 0.6686, 0.0119], ["C", 0.8319, 0.0037, 0.012], ["C", 0.67, 0.1711, 0.0115], ["C", 0.8376, 0.5026, 0.0141], ["C", 0.0028, 0.8377, 0.0129], ["C", 0.0013, 0.3401, 0.0128], ["Si", 0.1683, 0.6691, 0.0484], ["Si", 0.3348, 0.0013, 0.0475], ["Si", 0.1662, 0.1649, 0.0492], ["Si", 0.3353, 0.5014, 0.0491], ["Si", 0.5, 0.8352, 0.0477], ["Si", 0.4998, 0.3325, 0.0481], ["Si", 0.6655, 0.6668, 0.0494], ["Si", 0.8321, 0.0006, 0.0484], ["Si", 0.6659, 0.166, 0.0481], ["Si", 0.834, 0.4995, 0.0503], ["Si", 0.0017, 0.835, 0.0497], ["Si", 0.9992, 0.3343, 0.0498], ["C", 0.1667, 0.5, 0.0611], ["C", 0.3333, 0.8333, 0.0611], ["C", 0.1667, 1.0, 0.0611], ["C", 0.3333, 0.3333, 0.0611], ["C", 0.5, 0.6667, 0.0611], ["C", 0.5, 0.1667, 0.0611], ["C", 0.6667, 0.5, 0.0611], ["C", 0.8333, 0.8333, 0.0611], ["C", 0.6667, 1.0, 0.0611], ["C", 0.8333, 0.3333, 0.0611], ["C", 0.0, 0.6667, 0.0611], ["C", 0.0, 0.1667, 0.0611], ["Si", 0.1667, 0.5, 0.0979], ["Si", 0.3333, 0.8333, 0.0979], ["Si", 0.1667, 1.0, 0.0979], ["Si", 0.3333, 0.3333, 0.0979], ["Si", 0.5, 0.6667, 0.0979], ["Si", 0.5, 0.1667, 0.0979], ["Si", 0.6667, 0.5, 0.0979], ["Si", 0.8333, 0.8333, 0.0979], ["Si", 0.6667, 1.0, 0.0979], ["Si", 0.8333, 0.3333, 0.0979], ["Si", 0.0, 0.6667, 0.0979], ["Si", 0.0, 0.1667, 0.0979], ["C", 0.1667, 0.6667, 0.1101], ["C", 0.3333, 0.0, 0.1101], ["C", 0.1667, 0.1667, 0.1101], ["C", 0.3333, 0.5, 0.1101], ["C", 0.5, 0.8333, 0.1101], ["C", 0.5, 0.3333, 0.1101], ["C", 0.6667, 0.6667, 0.1101], ["C", 0.8333, 0.0, 0.1101], ["C", 0.6667, 0.1667, 0.1101], ["C", 0.8333, 0.5, 0.1101], ["C", 0.0, 0.8333, 0.1101], ["C", 0.0, 0.3333, 0.1101], ["Si", 0.1667, 0.6667, 0.1468], ["Si", 0.3333, 0.0, 0.1468], ["Si", 0.1667, 0.1667, 0.1468], ["Si", 0.3333, 0.5, 0.1468], ["Si", 0.5, 0.8333, 0.1468], ["Si", 0.5, 0.3333, 0.1468], ["Si", 0.6667, 0.6667, 0.1468], ["Si", 0.8333, 0.0, 0.1468], ["Si", 0.6667, 0.1667, 0.1468], ["Si", 0.8333, 0.5, 0.1468], ["Si", 0.0, 0.8333, 0.1468], ["Si", 0.0, 0.3333, 0.1468], ["C", 1.0, 0.5, 0.1589], ["C", 0.1667, 0.8333, 0.1589], ["C", 0.0, 0.0, 0.1589], ["C", 0.1667, 0.3333, 0.1589], ["C", 0.3333, 0.6667, 0.1589], ["C", 0.3333, 0.1667, 0.1589], ["C", 0.5, 0.5, 0.1589], ["C", 0.6667, 0.8333, 0.1589], ["C", 0.5, 1.0, 0.1589], ["C", 0.6667, 0.3333, 0.1589], ["C", 0.8333, 0.6667, 0.1589], ["C", 0.8333, 0.1667, 0.1589], ["Si", 1.0, 0.5, 0.1958], ["Si", 0.1667, 0.8333, 0.1958], ["Si", 0.0, 0.0, 0.1958], ["Si", 0.1667, 0.3333, 0.1958], ["Si", 0.3333, 0.6667, 0.1958], ["Si", 0.3333, 0.1667, 0.1958], ["Si", 0.5, 0.5, 0.1958], ["Si", 0.6667, 0.8333, 0.1958], ["Si", 0.5, 1.0, 0.1958], ["Si", 0.6667, 0.3333, 0.1958], ["Si", 0.8333, 0.6667, 0.1958], ["Si", 0.8333, 0.1667, 0.1958], ["C", 0.1667, 0.6667, 0.208], ["C", 0.3333, 0.0, 0.208], ["C", 0.1667, 0.1667, 0.208], ["C", 0.3333, 0.5, 0.208], ["C", 0.5, 0.8333, 0.208], ["C", 0.5, 0.3333, 0.208], ["C", 0.6667, 0.6667, 0.208], ["C", 0.8333, 0.0, 0.208], ["C", 0.6667, 0.1667, 0.208], ["C", 0.8333, 0.5, 0.208], ["C", 0.0, 0.8333, 0.208], ["C", 0.0, 0.3333, 0.208], ["H", 0.1667, 0.6667, 0.2288], ["H", 0.3333, 0.0, 0.2288], ["H", 0.1667, 0.1667, 0.2288], ["H", 0.3333, 0.5, 0.2288], ["H", 0.5, 0.8333, 0.2288], ["H", 0.5, 0.3333, 0.2288], ["H", 0.6667, 0.6667, 0.2288], ["H", 0.8333, 0.0, 0.2288], ["H", 0.6667, 0.1667, 0.2288], ["H", 0.8333, 0.5, 0.2288], ["H", 0.0, 0.8333, 0.2288], ["H", 0.0, 0.3333, 0.2288], ["Sr", 0.8463, 0.8662, 0.8826], ["O", 0.748, 0.2738, 0.9217], ["O", 0.3204, 0.8868, 0.63], ["Sr", 0.8387, 0.6676, 0.6623], ["Ga", 0.2948, 0.3441, 0.7598], ["Sr", 0.0791, 0.2984, 0.8899], ["O", 0.4723, 0.4027, 0.7435], ["O", 0.7785, 0.3544, 0.7443], ["Sr", 0.123, 0.2808, 0.6513], ["O", 0.096, 0.0774, 0.6245], ["O", 0.9358, 0.0658, 0.9114], ["O", 0.3005, 0.4895, 0.7802], ["Ga", 0.0447, 0.8124, 0.7087], ["Ga", 0.7499, 0.934, 0.8145], ["O", 0.7074, 0.7872, 0.7881], ["O", 0.9802, 0.9053, 0.6846], ["O", 0.6818, 0.3361, 0.5654], ["Sr", 0.7982, 0.6678, 0.8227], ["Sr", 0.1563, 0.0436, 0.8258], ["O", 0.3173, 0.189, 0.9658], ["O", 0.0004, 0.7728, 0.9148], ["Sr", 0.2233, 0.0169, 0.6602], ["O", 0.9394, 0.0762, 0.8125], ["O", 0.3221, 0.6514, 0.9671], ["Sr", 0.7874, 0.9754, 0.6854], ["O", 0.652, 0.0532, 0.6244], ["O", 0.9461, 0.6994, 0.8602], ["Ga", 0.5245, 0.5752, 0.9063], ["Ga", 0.4967, 0.9739, 0.6475], ["Ga", 0.254, 0.5654, 0.7503], ["O", 0.4966, 0.503, 0.567], ["O", 0.0071, 0.0047, 0.566], ["O", 0.5026, 0.055, 0.7432], ["Sr", 0.1226, 0.6488, 0.8388], ["O", 0.5029, 0.2858, 0.6171], ["O", 0.8639, 0.1962, 0.9681], ["Sr", 0.4841, 0.6874, 0.5941], ["Sr", 0.5091, 0.1075, 0.5907], ["Sr", 0.8688, 0.4875, 0.892], ["O", 0.4843, 0.0872, 0.6738], ["O", 0.7066, 0.3738, 0.9694], ["O", 0.9758, 0.9749, 0.9683], ["Sr", 0.2609, 0.4197, 0.9504], ["Sr", 0.8258, 0.2603, 0.8287], ["Ga", 0.1006, 0.8278, 0.8825], ["O", 0.6165, 0.6485, 0.6865], ["O", 0.1947, 0.1505, 0.7644], ["O", 0.1709, 0.3847, 0.7336], ["O", 0.1517, 0.8396, 0.967], ["Sr", 0.5808, 0.3032, 0.7777], ["O", 0.3469, 0.1506, 0.5637], ["O", 0.9366, 0.6198, 0.6234], ["O", 0.6015, 0.0942, 0.8504], ["Sr", 0.6735, 0.7015, 0.7347], ["Sr", 0.4622, 0.7476, 0.7882], ["O", 0.6918, 0.8256, 0.8441], ["O", 0.9221, 0.7398, 0.7368], ["Sr", 0.4912, 0.8526, 0.8685], ["O", 0.7847, 0.4471, 0.8057], ["O", 0.024, 0.3802, 0.6227], ["O", 0.8379, 0.1902, 0.5653], ["O", 0.5912, 0.7665, 0.904], ["Sr", 0.5407, 0.2905, 0.937], ["Sr", 0.6944, 0.5142, 0.5965], ["O", 0.1545, 0.3361, 0.5647], ["Sr", 0.7372, 0.1136, 0.7547], ["Sr", 0.7935, 0.2924, 0.6456], ["Sr", 0.7084, 0.0117, 0.9355], ["Sr", 0.8599, 0.0445, 0.5971], ["O", 0.2955, 0.253, 0.683], ["O", 0.2202, 0.9686, 0.7178], ["O", 0.0571, 0.4356, 0.9249], ["O", 0.6752, 0.8285, 0.9672], ["Sr", 0.9422, 0.5869, 0.7693], ["Sr", 0.2668, 0.9521, 0.7656], ["Sr", 0.3831, 0.8685, 0.7096], ["O", 0.6352, 0.6652, 0.6303], ["O", 0.128, 0.0045, 0.8724], ["O", 0.8247, 0.9799, 0.7312], ["Sr", 0.0201, 0.4492, 0.5812], ["O", 0.1943, 0.8358, 0.5638], ["O", 0.3005, 0.6466, 0.5652], ["O", 0.0849, 0.691, 0.6877], ["O", 0.7352, 0.418, 0.6794], ["O", 0.9929, 0.4131, 0.8595], ["O", 0.5157, 0.0206, 0.9653], ["O", 0.2357, 0.7696, 0.8832], ["O", 0.3999, 0.1013, 0.8048], ["Sr", 0.2765, 0.2598, 0.5937], ["O", 0.6437, 0.0197, 0.7993], ["O", 0.9259, 0.2347, 0.68], ["O", 0.5274, 0.8467, 0.6689], ["O", 0.515, 0.5045, 0.9663], ["O", 0.8589, 0.6728, 0.5652], ["Ga", 0.4915, 0.0178, 0.8213], ["Sr", 0.5143, 0.3772, 0.6573], ["Sr", 0.3675, 0.4888, 0.7018], ["Sr", 0.931, 0.4318, 0.7064], ["Ga", 0.891, 0.3533, 0.9464], ["Sr", 0.7898, 0.6998, 0.948], ["O", 0.4304, 0.6881, 0.734], ["Sr", 0.9491, 0.9452, 0.7708], ["Sr", 0.5378, 0.2451, 0.7128], ["O", 0.6677, 0.5337, 0.911], ["O", 0.3435, 0.4261, 0.9078], ["Sr", 0.054, 0.8498, 0.596], ["O", 0.9974, 0.5132, 0.969], ["O", 0.0338, 0.8174, 0.7996], ["O", 0.1936, 0.6893, 0.759], ["Ga", 0.5312, 0.6833, 0.6573], ["Sr", 0.1191, 0.0206, 0.9328], ["O", 0.3381, 0.5391, 0.6541], ["Sr", 0.1043, 0.1268, 0.7162], ["Sr", 0.1882, 0.7027, 0.9344], ["O", 0.372, 0.8167, 0.8251], ["Sr", 0.1538, 0.6351, 0.6437], ["O", 0.6675, 0.8525, 0.5666]]}, "structure_after_r2scan": {"lattice_angstrom": [[9.228, 5.328, 0.0], [-9.228, 5.328, 0.0], [0.0, 0.0, 51.449]], "sites_fractional": [["Si", 1.0, 0.5016, 0.5242], ["Si", 0.1705, 0.8362, 0.5339], ["Si", 0.0032, 0.0005, 0.535], ["Si", 0.1661, 0.3364, 0.5342], ["Si", 0.3285, 0.662, 0.5342], ["Si", 0.3395, 0.1695, 0.5332], ["Si", 0.4992, 0.5, 0.5351], ["Si", 0.6691, 0.8333, 0.5347], ["Si", 0.4983, 0.9965, 0.524], ["Si", 0.6674, 0.3319, 0.5333], ["Si", 0.8373, 0.6689, 0.5347], ["Si", 0.8284, 0.1601, 0.5336], ["C", 0.1676, 0.6685, 0.52], ["C", 0.3335, 0.0005, 0.5193], ["C", 0.169, 0.1688, 0.5218], ["C", 0.3329, 0.4997, 0.5211], ["C", 0.499, 0.8292, 0.5209], ["C", 0.5036, 0.3362, 0.5209], ["C", 0.6681, 0.6667, 0.522], ["C", 0.835, 0.9991, 0.5213], ["C", 0.6662, 0.1651, 0.5198], ["C", 0.8319, 0.5, 0.5202], ["C", 0.0027, 0.8346, 0.5214], ["C", 0.9962, 0.3309, 0.5206], ["Si", 0.1672, 0.6675, 0.4831], ["Si", 0.3322, 0.0005, 0.4828], ["Si", 0.1676, 0.1676, 0.4848], ["Si", 0.3336, 0.4994, 0.4846], ["Si", 0.5002, 0.8312, 0.4834], ["Si", 0.5004, 0.3345, 0.4844], ["Si", 0.6675, 0.6671, 0.485], ["Si", 0.8339, 0.9991, 0.4846], ["Si", 0.6668, 0.1667, 0.4829], ["Si", 0.8319, 0.5006, 0.4832], ["Si", 0.9999, 0.8338, 0.4847], ["Si", 0.9997, 0.3318, 0.4833], ["C", 0.1667, 0.5, 0.4716], ["C", 0.3333, 0.8333, 0.4716], ["C", 0.1667, 1.0, 0.4716], ["C", 0.3333, 0.3333, 0.4716], ["C", 0.5, 0.6667, 0.4716], ["C", 0.5, 0.1667, 0.4716], ["C", 0.6667, 0.5, 0.4716], ["C", 0.8333, 0.8333, 0.4716], ["C", 0.6667, 1.0, 0.4716], ["C", 0.8333, 0.3333, 0.4716], ["C", 0.0, 0.6667, 0.4716], ["C", 0.0, 0.1667, 0.4716], ["Si", 0.1667, 0.5, 0.4348], ["Si", 0.3333, 0.8333, 0.4348], ["Si", 0.1667, 1.0, 0.4348], ["Si", 0.3333, 0.3333, 0.4348], ["Si", 0.5, 0.6667, 0.4348], ["Si", 0.5, 0.1667, 0.4348], ["Si", 0.6667, 0.5, 0.4348], ["Si", 0.8333, 0.8333, 0.4348], ["Si", 0.6667, 1.0, 0.4348], ["Si", 0.8333, 0.3333, 0.4348], ["Si", 0.0, 0.6667, 0.4348], ["Si", 0.0, 0.1667, 0.4348], ["C", 0.1667, 0.6667, 0.4225], ["C", 0.3333, 0.0, 0.4225], ["C", 0.1667, 0.1667, 0.4225], ["C", 0.3333, 0.5, 0.4225], ["C", 0.5, 0.8333, 0.4225], ["C", 0.5, 0.3333, 0.4225], ["C", 0.6667, 0.6667, 0.4225], ["C", 0.8333, 0.0, 0.4225], ["C", 0.6667, 0.1667, 0.4225], ["C", 0.8333, 0.5, 0.4225], ["C", 0.0, 0.8333, 0.4225], ["C", 0.0, 0.3333, 0.4225], ["Si", 0.1667, 0.6667, 0.3858], ["Si", 0.3333, 0.0, 0.3858], ["Si", 0.1667, 0.1667, 0.3858], ["Si", 0.3333, 0.5, 0.3858], ["Si", 0.5, 0.8333, 0.3858], ["Si", 0.5, 0.3333, 0.3858], ["Si", 0.6667, 0.6667, 0.3858], ["Si", 0.8333, 0.0, 0.3858], ["Si", 0.6667, 0.1667, 0.3858], ["Si", 0.8333, 0.5, 0.3858], ["Si", 0.0, 0.8333, 0.3858], ["Si", 0.0, 0.3333, 0.3858], ["C", 1.0, 0.5, 0.3737], ["C", 0.1667, 0.8333, 0.3737], ["C", 0.0, 0.0, 0.3737], ["C", 0.1667, 0.3333, 0.3737], ["C", 0.3333, 0.6667, 0.3737], ["C", 0.3333, 0.1667, 0.3737], ["C", 0.5, 0.5, 0.3737], ["C", 0.6667, 0.8333, 0.3737], ["C", 0.5, 1.0, 0.3737], ["C", 0.6667, 0.3333, 0.3737], ["C", 0.8333, 0.6667, 0.3737], ["C", 0.8333, 0.1667, 0.3737], ["Si", 1.0, 0.5, 0.3369], ["Si", 0.1667, 0.8333, 0.3369], ["Si", 0.0, 0.0, 0.3369], ["Si", 0.1667, 0.3333, 0.3369], ["Si", 0.3333, 0.6667, 0.3369], ["Si", 0.3333, 0.1667, 0.3369], ["Si", 0.5, 0.5, 0.3369], ["Si", 0.6667, 0.8333, 0.3369], ["Si", 0.5, 1.0, 0.3369], ["Si", 0.6667, 0.3333, 0.3369], ["Si", 0.8333, 0.6667, 0.3369], ["Si", 0.8333, 0.1667, 0.3369], ["C", 0.1667, 0.6667, 0.3246], ["C", 0.3333, 0.0, 0.3246], ["C", 0.1667, 0.1667, 0.3246], ["C", 0.3333, 0.5, 0.3246], ["C", 0.5, 0.8333, 0.3246], ["C", 0.5, 0.3333, 0.3246], ["C", 0.6667, 0.6667, 0.3246], ["C", 0.8333, 0.0, 0.3246], ["C", 0.6667, 0.1667, 0.3246], ["C", 0.8333, 0.5, 0.3246], ["C", 0.0, 0.8333, 0.3246], ["C", 0.0, 0.3333, 0.3246], ["H", 0.1667, 0.6667, 0.3038], ["H", 0.3333, 0.0, 0.3038], ["H", 0.1667, 0.1667, 0.3038], ["H", 0.3333, 0.5, 0.3038], ["H", 0.5, 0.8333, 0.3038], ["H", 0.5, 0.3333, 0.3038], ["H", 0.6667, 0.6667, 0.3038], ["H", 0.8333, 0.0, 0.3038], ["H", 0.6667, 0.1667, 0.3038], ["H", 0.8333, 0.5, 0.3038], ["H", 0.0, 0.8333, 0.3038], ["H", 0.0, 0.3333, 0.3038], ["Si", 0.0011, 0.5057, 0.0002], ["Si", 0.1668, 0.8363, 0.9975], ["Si", 0.9923, 0.0001, 0.9988], ["Si", 0.1646, 0.3326, 0.0088], ["Si", 0.3307, 0.6657, 0.9977], ["Si", 0.3307, 0.1681, 0.9972], ["Si", 0.5012, 0.496, 0.9987], ["Si", 0.6665, 0.8317, 0.9983], ["Si", 0.5017, 0.0025, 0.9965], ["Si", 0.6684, 0.3375, 0.9992], ["Si", 0.835, 0.6685, 0.0085], ["Si", 0.8331, 0.1669, 0.0003], ["C", 0.1675, 0.67, 0.0115], ["C", 0.3333, 0.0024, 0.0102], ["C", 0.1636, 0.1644, 0.0121], ["C", 0.3347, 0.5002, 0.0119], ["C", 0.4988, 0.8325, 0.0103], ["C", 0.4984, 0.3313, 0.0116], ["C", 0.6648, 0.6646, 0.0124], ["C", 0.8296, 0.9996, 0.0124], ["C", 0.6674, 0.1692, 0.0114], ["C", 0.8345, 0.5012, 0.0135], ["C", 0.0012, 0.8372, 0.0121], ["C", 0.9989, 0.3367, 0.0129], ["Si", 0.1678, 0.6685, 0.0481], ["Si", 0.3345, 0.0006, 0.0474], ["Si", 0.1663, 0.1653, 0.0493], ["Si", 0.3344, 0.5007, 0.0493], ["Si", 0.4996, 0.8343, 0.0475], ["Si", 0.4994, 0.3317, 0.0481], ["Si", 0.6656, 0.666, 0.0495], ["Si", 0.8316, 0.9995, 0.0485], ["Si", 0.6652, 0.1658, 0.0481], ["Si", 0.8334, 0.4996, 0.05], ["Si", 0.001, 0.8346, 0.0493], ["Si", 0.9992, 0.334, 0.0499], ["C", 0.1667, 0.5, 0.0611], ["C", 0.3333, 0.8333, 0.0611], ["C", 0.1667, 1.0, 0.0611], ["C", 0.3333, 0.3333, 0.0611], ["C", 0.5, 0.6667, 0.0611], ["C", 0.5, 0.1667, 0.0611], ["C", 0.6667, 0.5, 0.0611], ["C", 0.8333, 0.8333, 0.0611], ["C", 0.6667, 1.0, 0.0611], ["C", 0.8333, 0.3333, 0.0611], ["C", 0.0, 0.6667, 0.0611], ["C", 0.0, 0.1667, 0.0611], ["Si", 0.1667, 0.5, 0.0979], ["Si", 0.3333, 0.8333, 0.0979], ["Si", 0.1667, 1.0, 0.0979], ["Si", 0.3333, 0.3333, 0.0979], ["Si", 0.5, 0.6667, 0.0979], ["Si", 0.5, 0.1667, 0.0979], ["Si", 0.6667, 0.5, 0.0979], ["Si", 0.8333, 0.8333, 0.0979], ["Si", 0.6667, 1.0, 0.0979], ["Si", 0.8333, 0.3333, 0.0979], ["Si", 0.0, 0.6667, 0.0979], ["Si", 0.0, 0.1667, 0.0979], ["C", 0.1667, 0.6667, 0.1101], ["C", 0.3333, 0.0, 0.1101], ["C", 0.1667, 0.1667, 0.1101], ["C", 0.3333, 0.5, 0.1101], ["C", 0.5, 0.8333, 0.1101], ["C", 0.5, 0.3333, 0.1101], ["C", 0.6667, 0.6667, 0.1101], ["C", 0.8333, 0.0, 0.1101], ["C", 0.6667, 0.1667, 0.1101], ["C", 0.8333, 0.5, 0.1101], ["C", 0.0, 0.8333, 0.1101], ["C", 0.0, 0.3333, 0.1101], ["Si", 0.1667, 0.6667, 0.1468], ["Si", 0.3333, 0.0, 0.1468], ["Si", 0.1667, 0.1667, 0.1468], ["Si", 0.3333, 0.5, 0.1468], ["Si", 0.5, 0.8333, 0.1468], ["Si", 0.5, 0.3333, 0.1468], ["Si", 0.6667, 0.6667, 0.1468], ["Si", 0.8333, 0.0, 0.1468], ["Si", 0.6667, 0.1667, 0.1468], ["Si", 0.8333, 0.5, 0.1468], ["Si", 0.0, 0.8333, 0.1468], ["Si", 0.0, 0.3333, 0.1468], ["C", 1.0, 0.5, 0.1589], ["C", 0.1667, 0.8333, 0.1589], ["C", 0.0, 0.0, 0.1589], ["C", 0.1667, 0.3333, 0.1589], ["C", 0.3333, 0.6667, 0.1589], ["C", 0.3333, 0.1667, 0.1589], ["C", 0.5, 0.5, 0.1589], ["C", 0.6667, 0.8333, 0.1589], ["C", 0.5, 1.0, 0.1589], ["C", 0.6667, 0.3333, 0.1589], ["C", 0.8333, 0.6667, 0.1589], ["C", 0.8333, 0.1667, 0.1589], ["Si", 1.0, 0.5, 0.1958], ["Si", 0.1667, 0.8333, 0.1958], ["Si", 0.0, 0.0, 0.1958], ["Si", 0.1667, 0.3333, 0.1958], ["Si", 0.3333, 0.6667, 0.1958], ["Si", 0.3333, 0.1667, 0.1958], ["Si", 0.5, 0.5, 0.1958], ["Si", 0.6667, 0.8333, 0.1958], ["Si", 0.5, 1.0, 0.1958], ["Si", 0.6667, 0.3333, 0.1958], ["Si", 0.8333, 0.6667, 0.1958], ["Si", 0.8333, 0.1667, 0.1958], ["C", 0.1667, 0.6667, 0.208], ["C", 0.3333, 0.0, 0.208], ["C", 0.1667, 0.1667, 0.208], ["C", 0.3333, 0.5, 0.208], ["C", 0.5, 0.8333, 0.208], ["C", 0.5, 0.3333, 0.208], ["C", 0.6667, 0.6667, 0.208], ["C", 0.8333, 0.0, 0.208], ["C", 0.6667, 0.1667, 0.208], ["C", 0.8333, 0.5, 0.208], ["C", 0.0, 0.8333, 0.208], ["C", 0.0, 0.3333, 0.208], ["H", 0.1667, 0.6667, 0.2288], ["H", 0.3333, 0.0, 0.2288], ["H", 0.1667, 0.1667, 0.2288], ["H", 0.3333, 0.5, 0.2288], ["H", 0.5, 0.8333, 0.2288], ["H", 0.5, 0.3333, 0.2288], ["H", 0.6667, 0.6667, 0.2288], ["H", 0.8333, 0.0, 0.2288], ["H", 0.6667, 0.1667, 0.2288], ["H", 0.8333, 0.5, 0.2288], ["H", 0.0, 0.8333, 0.2288], ["H", 0.0, 0.3333, 0.2288], ["Sr", 0.8243, 0.8312, 0.8788], ["O", 0.749, 0.2402, 0.9227], ["O", 0.2489, 0.7861, 0.6323], ["Sr", 0.7798, 0.5722, 0.662], ["Ga", 0.2474, 0.2434, 0.7609], ["Sr", 0.0517, 0.2637, 0.8901], ["O", 0.4211, 0.3017, 0.7433], ["O", 0.7301, 0.256, 0.7465], ["Sr", 0.0644, 0.1927, 0.654], ["O", 0.0744, 0.0169, 0.6255], ["O", 0.9145, 0.0258, 0.9087], ["O", 0.2685, 0.3925, 0.7819], ["Ga", 0.987, 0.7117, 0.7096], ["Ga", 0.6999, 0.8455, 0.8153], ["O", 0.6591, 0.6996, 0.7885], ["O", 0.9231, 0.8049, 0.6855], ["O", 0.6854, 0.3239, 0.5641], ["Sr", 0.7463, 0.5825, 0.824], ["Sr", 0.1183, 0.9622, 0.8259], ["O", 0.3159, 0.1804, 0.966], ["O", 0.964, 0.7239, 0.9153], ["Sr", 0.1653, 0.9225, 0.6621], ["O", 0.8933, 0.9723, 0.816], ["O", 0.3126, 0.6355, 0.967], ["Sr", 0.7288, 0.8731, 0.6867], ["O", 0.583, 0.9493, 0.6205], ["O", 0.9104, 0.6509, 0.8604], ["Ga", 0.5009, 0.5054, 0.9022], ["Ga", 0.4348, 0.8807, 0.6452], ["Ga", 0.2088, 0.4672, 0.7533], ["O", 0.4933, 0.4978, 0.5664], ["O", 0.0072, 0.0022, 0.5665], ["O", 0.4504, 0.9542, 0.7416], ["Sr", 0.0716, 0.5859, 0.8369], ["O", 0.545, 0.2383, 0.6188], ["O", 0.8571, 0.1821, 0.9691], ["Sr", 0.4788, 0.6794, 0.5949], ["Sr", 0.502, 0.0752, 0.5855], ["Sr", 0.8449, 0.4464, 0.8929], ["O", 0.4355, 0.007, 0.6703], ["O", 0.6918, 0.3678, 0.9685], ["O", 0.9874, 0.0003, 0.9682], ["Sr", 0.2617, 0.3992, 0.9494], ["Sr", 0.7679, 0.1833, 0.8318], ["Ga", 0.067, 0.7723, 0.8833], ["O", 0.5643, 0.5672, 0.6876], ["O", 0.1467, 0.05, 0.766], ["O", 0.1243, 0.2862, 0.7364], ["O", 0.1511, 0.8345, 0.9665], ["Sr", 0.5331, 0.2104, 0.7777], ["O", 0.3561, 0.1614, 0.564], ["O", 0.905, 0.557, 0.6218], ["O", 0.5506, 0.0023, 0.8529], ["Sr", 0.6221, 0.6082, 0.7366], ["Sr", 0.41, 0.6456, 0.7931], ["O", 0.6267, 0.7283, 0.8438], ["O", 0.8703, 0.64, 0.7385], ["Sr", 0.4407, 0.7603, 0.8709], ["O", 0.728, 0.3602, 0.807], ["O", 0.9515, 0.2701, 0.6219], ["O", 0.8154, 0.1599, 0.5647], ["O", 0.5878, 0.6998, 0.9044], ["Sr", 0.524, 0.2157, 0.9382], ["Sr", 0.6642, 0.4752, 0.5958], ["O", 0.1426, 0.3398, 0.5651], ["Sr", 0.6821, 0.0121, 0.7552], ["Sr", 0.7147, 0.1881, 0.6459], ["Sr", 0.718, 0.9935, 0.9366], ["Sr", 0.835, 0.0124, 0.5969], ["O", 0.2395, 0.1546, 0.6845], ["O", 0.1652, 0.8661, 0.7183], ["O", 0.0534, 0.4074, 0.9263], ["O", 0.6781, 0.8143, 0.9678], ["Sr", 0.8944, 0.4888, 0.7709], ["Sr", 0.2222, 0.8524, 0.7665], ["Sr", 0.3295, 0.7674, 0.7089], ["O", 0.5697, 0.571, 0.6316], ["O", 0.1084, 0.9513, 0.8726], ["O", 0.7776, 0.8818, 0.7325], ["Sr", 0.9525, 0.3951, 0.5845], ["O", 0.1999, 0.8486, 0.5642], ["O", 0.3158, 0.6635, 0.5648], ["O", 0.0237, 0.5878, 0.6889], ["O", 0.6728, 0.3265, 0.6801], ["O", 0.9451, 0.3545, 0.859], ["O", 0.5147, 0.0143, 0.9654], ["O", 0.1927, 0.7029, 0.8848], ["O", 0.3564, 0.0092, 0.8051], ["Sr", 0.2103, 0.2026, 0.591], ["O", 0.5985, 0.9349, 0.801], ["O", 0.8601, 0.1329, 0.6815], ["O", 0.4717, 0.7606, 0.6677], ["O", 0.5025, 0.4985, 0.9675], ["O", 0.8477, 0.6566, 0.5657], ["Ga", 0.4455, 0.9287, 0.8233], ["Sr", 0.4559, 0.2827, 0.6554], ["Sr", 0.3208, 0.39, 0.704], ["Sr", 0.8651, 0.3318, 0.7068], ["Ga", 0.8895, 0.3342, 0.9473], ["Sr", 0.734, 0.6395, 0.945], ["O", 0.3744, 0.5911, 0.7346], ["Sr", 0.9022, 0.8463, 0.7724], ["Sr", 0.4742, 0.1435, 0.7119], ["O", 0.6239, 0.4435, 0.9098], ["O", 0.3118, 0.3848, 0.904], ["Sr", 0.0387, 0.8003, 0.5977], ["O", 0.9855, 0.4992, 0.969], ["O", 0.9884, 0.7194, 0.8007], ["O", 0.1507, 0.586, 0.7664], ["Ga", 0.4687, 0.5901, 0.6588], ["Sr", 0.0968, 0.9834, 0.9321], ["O", 0.2754, 0.444, 0.6581], ["Sr", 0.0494, 0.0279, 0.718], ["Sr", 0.1628, 0.6708, 0.936], ["O", 0.325, 0.7297, 0.8275], ["Sr", 0.0959, 0.5408, 0.6454], ["O", 0.6614, 0.8385, 0.5659]]}, "definitions": "The barrier for holes is the channel's valence edge less the insulator's, and that for electrons is the insulator's conduction edge less the channel's. By our own rule, the glass's valence edge passes over one filled level for every 20 anions, which in oxides usually puts it 0.2 to 0.7 eV under the highest, and with nitrogen can put it further. Its conduction edge passes over up to as many empty levels that are spread over fewer than ten atoms.", "run_times": ["r²SCAN and HSE06 on the channel's crystal (8 atoms): 8 s on 16 vCPUs (Intel Xeon).", "melt, quench and vibrations of the glass with PET-MAD, 6 runs (105 atoms): 893 to 1,102 s each on 4 vCPUs (Intel Xeon).", "r²SCAN relaxation of the glass in the DFT code, 6 runs (105 atoms): 218 to 1,026 s each on 16 vCPUs (AMD EPYC, Intel Xeon).", "levels of the glass in the DFT code, once with HSE06 and twice with dielectric-dependent PBE0, 6 runs (105 atoms): 421 to 1,107 s each on 16 vCPUs (AMD EPYC, Intel Xeon).", "melt and quench of the insulator on the channel with PET-MAD, 10 runs (285 atoms): 1,102 to 1,656 s each on 16 vCPUs (AMD EPYC).", "r²SCAN relaxation of the stack in the DFT code, 10 runs (381 atoms): 275 to 847 s each on 16 vCPUs (AMD EPYC, Intel Xeon)."]}